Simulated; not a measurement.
{"formula": "Ba3Sc2HfO9", "space_group": "P-3m1", "property": "surface energy and work function", "of": {"face": "(0 0 0 1)", "terminations": ["BaO3, with Hf at 1.21 Å beneath it as cut", "Sc, with BaO3 at 1.24 Å beneath it as cut"]}, "method": {"name": "r²SCAN on a slab", "program": "dft", "known_error": "In our r²SCAN tests on four faces of Fe and Ni, work functions were 0.25 to 1.0 eV too low, and Fe's mean surface energy matched measurement; other magnets' are untested."}, "notes": ["The slab was started in the crystal's magnetic order, and no other was tried at the face.", "The surface stress is rough: in our test on one face of a metal, it went from 0.8 to 1.9 N/m with the mesh and the thickness.", "The moments are sizes, for each element's outermost atoms, however deep those lie. Each is within a sphere whose radius is about 0.4 of its atom's shortest bond, so a change in that bond at the face changes the value by that alone.", "The cut breaks 19.8 Ba–O (2.94 to 2.96 Å) and 9.9 Sc–O (2.09 Å) bonds per nm², for the two new faces together.", "The slab's two sides differ, so its energy and stress are their means, and any pair of numbers is in the order of the terminations.", "The slab is bare and stoichiometric. A learned potential (PET-OMat) chose its cut and starting positions, from which r²SCAN relaxed it, with its middle held. A reconstruction may have been missed, and no other thickness was tried.", "The values leave out spin–orbit coupling.", "The remaining notes are on the crystal's structure and ground state.", "r²SCAN can give a metal moments that are too large, or that the real one lacks, and can choose the wrong order."], "caution": "The crystal's structure or ground state is in some doubt; see the notes after the results.", "values": {"mean_surface_energy_J_per_m2": 1.38, "work_function_eV": [4.99, 2.56], "mean_tensile_surface_stress_averaged_over_directions_N_per_m": -0.8, "outer_atoms_move_out_from_slab_middle_A": [{"Ba": {"least": 0.04, "greatest": 0.17}, "O": {"least": -0.32, "greatest": 0.36}}, {"Sc": -0.38}], "moment_within_spheres_of_topmost_atoms_μB": [{"O": 0.64}, {"O": 0.0}], "their_moment_within_spheres_in_the_crystal_μB": [{"O": 0.17}, {"O": 0.35}]}, "structure": {"cell": {"a": 5.908, "c": 7.255}, "sites": [["Ba", "1a", 0, 0, 0], ["Ba", "2d", "1/3", "2/3", 0.33], ["Sc", "2d", "1/3", "2/3", 0.8291], ["Hf", "1b", 0, 0, 0.5], ["O", "3e", 0.5, 0, 0], ["O", "6i", 0.1654, 0.8346, 0.6656]], "relaxed_in": "r²SCAN", "starting_structure": "a calculated one from the Alexandria database", "slab": {"atoms": 60, "thickness_A": 14.5, "surface_cell": {"a": 5.91, "b": 10.23, "gamma": 90.0}}}, "ground_state": {"method": "r²SCAN", "program": "dft", "energy_above_hull_meV_per_atom": 65, "magnetic_order": "ferromagnetic"}, "notes_on_the_results": {"notes": ["Relaxing doubles the face's cell.", "Another cut of this face gives 1.44 J/m², as the mean of its two sides.", "The remaining notes are on the crystal's structure and ground state.", "The ground state's Fermi level lies about 0.4 eV below a gap of about 4.3 eV, with 2 holes between them for every 15 atoms. The crystal's carriers and moments are those of holes in its anions' p bands. A functional without exact exchange spreads such holes too far, and so can a hybrid on the same symmetric structure. A real crystal would probably trap them, on single anions or in bonds between two, and not be a magnetic metal."]}, "run_times": {"this_property": ["The learned potential PET-OMat, first guess at the structure, which DFT may not use (15 atoms): 7 s on 4 vCPUs (Intel Xeon).", "The learned potential PET-OMat, screening and relaxations of candidate slabs, 3 runs (at most 96 atoms): from 98 s (1 face) to 5.5 min (13 faces) on 16 vCPUs (AMD EPYC), summing to 8.9 min.", "r²SCAN relaxation in a fixed cell, 5 runs (spin-polarised, cell with vacuum): from 60 s (30 atoms, 49 k-points, 7 steps) to 6.9 min (60 atoms, 20 k-points, 8 steps) on 16 vCPUs, summing to 18 min.", "r²SCAN single point, 10 runs (spin-polarised): from 31 s (30 atoms, 100 k-points, cell with vacuum) to 8.4 min (60 atoms, 40 k-points, cell with vacuum) on 16 vCPUs, summing to 35 min.", "r²SCAN single point with band energies, 2 runs (spin-polarised, cell with vacuum): 4.0 min (30 atoms, 80 k-points, bands at 22 k-points) and 7.1 min (60 atoms, 48 k-points, bands at 17 k-points) on 16 vCPUs (Intel Xeon).", "Together these used 19 vCPU-hours.", "These runs were for 5 cuts of its faces together."]}}